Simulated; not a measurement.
{"formula": "CrAsTe", "space_group": "Pca2_1", "property": "lattice thermal conductivity", "of": {"temperature_K": 600}, "method": {"name": "the phonons' Boltzmann equation with three-phonon, four-phonon and isotope scattering but none by spins, and wave-like tunnelling between branches, on forces from r²SCAN", "program": "The DFT code, phono3py 4.13 and FourPhonon 1.3, with our own scripts for the force constants", "known_error": "In our test of r²SCAN near 300 K on 44 crystals that are bonded in three dimensions, it lay typically 13% above single crystals' measured values and 50% above polycrystals', and one in ten was off by a factor of 2. None of those was a metal or a magnet, or held hydrogen."}, "notes": ["The crystal is taken as perfectly ordered, and any mixing of its elements on one kind of site, as in a solid solution, would usually lower the conductivity, and greatly if their masses differ widely.", "The conductivity is a mean over directions, for the perfect lattice as it is at 0 K, whether or not that survives to this temperature.", "The force constants were fitted to the forces in 118 randomly displaced supercells, with Born charges found by perturbation theory with PBEsol+U, on the crystal as relaxed in that, with a U of 2.8 eV on Cr.", "The forces are those of the ferromagnetic state that was calculated, at 0 K. Heat that the spins carry is left out, and so is their scattering of phonons. That scattering would lower the lattice's part, above all where the spins are disordered. In our test at 300 K, MnF₂, MnO and MnTe, and NiO and Fe₂O₃ with a U, came out at 0.7 to 1.4 times their measured conductivities, but Cr₂O₃ at 3.4 times.", "The strongest bonds set the cubic forces' share, which says little of a loosely held atom.", "The carriers' medians are weighted by the heat that each mode carries, and that of the free path needn't be the product of the other two. These medians follow whichever modes still carry the heat, so more scattering can raise them.", "Branches are counted from the lowest at each wavevector.", "The phonons' mesh has 729 wavevectors, and a listed mode's share of the heat is that of all its equivalent wavevectors together. The modes nearest Γ also stand for the longer waves that the mesh misses, so their shares, and those of the lowest frequencies, depend on the mesh.", "Tunnelling between branches is in the conductivity, and is left out of the shares of the heat and of the medians.", "The grains' walls are taken to scatter every phonon. The values by axis within one grain include tunnelling.", "The heat capacity and the diffusivity too are the vibrations' alone.", "Wavevectors q are in the reciprocal axes of the conventional cell.", "The values leave out spin–orbit coupling.", "The remaining notes are on the crystal's structure and ground state.", "r²SCAN can choose the wrong magnetic order, or give one to a crystal that really has none."], "caution": "The crystal's structure or ground state is in some doubt; see the notes after the results.", "values": {"conductivity_W_per_m_K": 6.7, "conductivity_by_axis_W_per_m_K": {"a": 6.8, "b": 6.3, "c": 7.1}, "isotopically_pure_conductivity_W_per_m_K": 6.8, "conductivity_in_100_nm_grains_W_per_m_K": 4.2, "conductivity_by_axis_within_one_100_nm_grain_W_per_m_K": {"a": 4.2, "b": 3.9, "c": 4.4}, "frequency_below_which_heat_is_carried_in_100_nm_grains_cm-1": {"50%": 64, "90%": 103}, "percent_of_heat_by_the_lowest_three_branches_in_100_nm_grains": 77, "lattice_thermal_diffusivity_mm2_per_s": 3.6, "isochoric_heat_capacity_MJ_per_m3_K": 1.87, "heat_carriers": {"median_free_path_nm": 63, "median_speed_km_per_s": 2.4, "median_lifetime_ps": 23, "percent_of_heat_capacity_that_carries_half_the_heat": 1.8}, "frequency_below_which_heat_is_carried_cm-1": {"50%": 60, "90%": 89}, "percent_of_heat_by_frequency_cm-1": {"0 to 40": 23, "40 to 60": 27, "60 to 80": 33, "80 to 100": 9, "100 to 120": 4, "over 120": 3}, "percent_of_heat_by_branch": {"1": 32, "2": 26, "3": 26, "4": 5, "5": 3, "6": 1, "7 to 36": 8}, "modes_that_carry_the_most_heat": [{"branch": 3, "at": "q = (1/9, 1/9, 1/9)", "equivalent_wavevectors": 8, "frequency_cm-1": 46, "speed_km_per_s": 4.4, "lifetime_ps": 38, "percent_of_heat": 2.6}, {"branch": 3, "at": "q = (1/9, 0, 1/9)", "equivalent_wavevectors": 4, "frequency_cm-1": 39, "speed_km_per_s": 4.5, "lifetime_ps": 34, "percent_of_heat": 1.5}, {"branch": 3, "at": "q = (0, 1/9, 1/9)", "equivalent_wavevectors": 4, "frequency_cm-1": 38, "speed_km_per_s": 4.5, "lifetime_ps": 33, "percent_of_heat": 1.4}, {"branch": 3, "at": "q = (1/9, 1/9, 0)", "equivalent_wavevectors": 4, "frequency_cm-1": 38, "speed_km_per_s": 4.5, "lifetime_ps": 30, "percent_of_heat": 1.3}, {"branch": 3, "at": "q = (0, 0, 1/9)", "equivalent_wavevectors": 2, "frequency_cm-1": 29, "speed_km_per_s": 4.9, "lifetime_ps": 39, "percent_of_heat": 1.1}, {"branch": 3, "at": "q = (1/9, 1/9, 2/9)", "equivalent_wavevectors": 8, "frequency_cm-1": 65, "speed_km_per_s": 4.0, "lifetime_ps": 22, "percent_of_heat": 1.1}, {"branch": 3, "at": "q = (2/9, 1/9, 1/9)", "equivalent_wavevectors": 8, "frequency_cm-1": 64, "speed_km_per_s": 4.0, "lifetime_ps": 22, "percent_of_heat": 1.1}, {"branch": 3, "at": "q = (1/9, 0, 0)", "equivalent_wavevectors": 2, "frequency_cm-1": 29, "speed_km_per_s": 4.8, "lifetime_ps": 36, "percent_of_heat": 1.0}], "heat_capacity_weighted_anharmonic_linewidth_percent_of_frequency": 1.2, "cubic_forces_at_classical_thermal_displacements_percent_of_harmonic": 22, "four_phonon_percent_of_heat_carrying_phonons_scattering": 7, "tunnelling_percent_of_conductivity": 2}, "structure": {"cell": {"a": 6.395, "b": 6.403, "c": 6.397}, "sites": [["Cr", "4a", 0.0135, 0.2297, 0], ["As", "4a", 0.122, 0.1236, 0.3723], ["Te", "4a", 0.1136, 0.6401, 0.1087]], "relaxed_in": "r²SCAN", "starting_structure": "a calculated one from the Alexandria database"}, "ground_state": {"method": "r²SCAN", "program": "dft", "energy_above_hull_meV_per_atom": 6, "magnetic_order": "ferromagnetic"}, "notes_on_the_results": {"notes": ["The conductivity would be 8% higher without four-phonon scattering, and unchanged in the relaxation-time approximation.", "Our own correction for the longest sound waves, which phono3py's mesh samples poorly, gives 8% of the conductivity.", "By the fitted force constants, the lowest optical mode at Γ is 87 cm⁻¹, moving the atoms mostly along b, with 63% of its kinetic energy on Te, 24% on As and 13% on Cr; and the lowest mode of the waves that double the cell, at q = (1/2, 0, 0), is 62 cm⁻¹, moving the atoms mostly along b, with 57% of its kinetic energy on Te, 27% on As and 16% on Cr. A mode can be low because its atoms are heavy, so these shares needn't show which atom is held most loosely.", "A separate calculation of its harmonic spectrum, by frozen waves, found no imaginary mode at its own wavevectors.", "The remaining notes are on the crystal's structure and ground state.", "Without a U, the gap in r²SCAN of a compound with moments on an open d shell can be several times too narrow."]}, "run_times": {"this_property": ["Drawing of randomly displaced supercells: 2 s on 4 vCPUs (AMD EPYC).", "r²SCAN single point, 122 runs (spin-polarised): from 8 s (48 atoms, 4 k-points) to 2.0 min (60 atoms, 12 k-points) on 16 vCPUs, summing to 91 min.", "PBEsol+U single point, 14 runs (12 atoms, spin-polarised): from 6 s (3×3×3 k-mesh, light settings) to 48 s (6×6×6 k-mesh) on 4 vCPUs (Intel Xeon), summing to 4.4 min.", "PBEsol+U search for the lowest filling of the orbitals, 2 runs (12 atoms, 3×3×3 k-mesh, spin-polarised, light settings): 13 to 31 s each on 4 vCPUs (Intel Xeon).", "PBEsol+U relaxation (12 atoms, 96 k-points, spin-polarised, 6 steps): 21 s on 16 vCPUs (Intel Xeon).", "PBEsol+U single point with band energies, 3 runs (12 atoms, 150 k-points, spin-polarised): from 24 s (bands at 45 k-points) to 31 s (bands at 74 k-points) on 16 vCPUs, summing to 84 s.", "PBEsol+U single point with band energies, 3 runs (12 atoms, 150 k-points, bands at 10 k-points, spin-polarised): 52 to 54 s each on 4 vCPUs (Intel Xeon), summing to 2.7 min.", "PBEsol+U DFPT permittivity and Born charges with their ground state (12 atoms, 150 k-points, 8×8×8 k-mesh for the density and further k-points of its own for the field's response, spin-polarised): 2.9 min on 32 vCPUs (Intel Xeon).", "phono3py and FourPhonon, phonon Boltzmann transport with three-phonon scattering and randomly sampled four-phonon processes, after a fit of force constants to given forces (12 atoms, 729 three-phonon q-points): 3.6 min on 16 vCPUs (Intel Xeon).", "Together these used 28 vCPU-hours."]}}